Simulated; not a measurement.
{"material": "amorphous Ti₀.₇Zr₀.₃O₂ on InSb", "family": "amorphous insulators on silicon, germanium and other cubic channels", "design": {"channel": "InSb", "host": "Ti", "guest": "Zr", "share": 0.3, "nitrogen": 0}, "what": "one periodic stack of amorphous Ti₀.₇Zr₀.₃O₂ and InSb(001), with two interfaces", "formula": "In48Ti42Zr18O132Sb40", "method": "A stack is periodic, with two abrupt interfaces on InSb(001), and has no native oxide, interlayer, hydrogen or fixed charge. Both of the channel's faces end in In. The insulator has just enough extra anions to take the electrons of the faces' cut bonds. The insulator was melted and quenched between the faces by the learned potential PET-MAD, with every mass set to 25 u, under restraints that keep the channel whole, its back bonds free of anions, the anions apart and the film unpolarised. Then r²SCAN relaxed it for up to about eight steps at one k-point, with the channel's inner planes held, and lined up the two sides by the potentials at their atoms. The insulator's edges are medians over 6 cells of the glass alone, which PET-MAD quenched and r²SCAN relaxed. They are from PBE0 with 1/ε∞ of exact exchange, in one snapshot of PET-MAD's zero-point and 300 K vibrations. The channel's edges are HSE06's at r²SCAN's lattice, with the valence edge raised as spin–orbit coupling raises r²SCAN's. The code is our DFT code, but for the channel's lattice and spin–orbit shift and the glass's ε∞, which are VASP's.", "check_against_measurements": {"summary": "This method failed its check, against internal photoemission from one group on 12 channels and photoemission from seven groups on silicon. Between channels, a change in the insulator's conduction edge over the channel's valence edge was 0.68 eV off (root mean square), where 0.5 was allowed and predicting no change gives 0.70. A change of insulator was 0.69 eV off for electrons, against 0.64, and 0.87 for holes, against 0.92. Without silica, both were about twice as far off as predicting no change. Against internal photoemission, the conduction edges of insulators other than silica lay 0.5 eV too low on silicon, on average, and 0.5 eV too high on germanium. Barriers for holes were 0.7 eV too high on average, and Al₂O₃'s and HfO₂'s on silicon 0.9 to 2.3 eV too high. Nine of the alloy channels weren't compared, SiGe among them. The channel's gap, which the barrier for electrons subtracts, is unchecked, as are the density, the permittivity and the bonds.", "properties": {}}, "caveats": ["The potential feels no long-range field, and it sets where the ions near the interface end up, and so the interface's dipole. Melting eight pairs again in r²SCAN moved their mean barriers by up to 0.7 eV, and the standard errors leave that out.", "A stack has a gap if r²SCAN gives it over 0.3 eV at its one k-point. The others are averaged in, and the mean is unsound if they are the majority.", "By our own rule, a cell is partly crystallised if its cations' strongest Bragg peak is over half a perfect crystal's. Glassy ones have 0.15 to 0.4 of it, and some lie between.", "The hybrid's gaps of these glasses can miss those of real films by about 2 eV either way. Silica's is 9.9 eV against a measured 8.9 (Afanas'ev and Stesmans, 2000)."], "caution": "Some of these results are doubtful; see the notes after them.", "this_stack": {"electron_barrier_ev": 2.031, "hole_barrier_ev": 2.56, "r2scan_gap_at_one_k_point_ev": 1.006}, "mean_of_all_stacks": {"electron_barrier_ev": 1.8, "hole_barrier_ev": 2.793, "percent_with_a_gap": 100.0}, "partly_crystallised": false, "strongest_bragg_peak_of_the_cations": 0.143, "mean_atom_of_the_channel_faces": {"bonds_to_insulator_anions": 2.375, "bonds_to_insulator_cations": 0.375, "bonds_along_the_face": 0.0, "share_with_under_four_bonds": 0.0}, "largest_force_left_ev_angstrom": 0.42, "quench_ps": 14.1, "structure_from_learned_potential": {"lattice_angstrom": [[13.113, 0.0, 0.0], [0.0, 13.113, 0.0], [0.0, 0.0, 33.398]], "sites_fractional": [["In", 0.0331, 0.0255, 0.4877], ["In", 0.2369, 0.2502, 0.4912], ["In", 0.0119, 0.5171, 0.4807], ["In", 0.2388, 0.7109, 0.4786], ["In", 0.5008, 0.0124, 0.489], ["In", 0.7436, 0.2084, 0.4977], ["In", 0.4927, 0.4482, 0.4924], ["In", 0.7476, 0.7531, 0.5144], ["Sb", 0.1255, 0.3737, 0.4367], ["Sb", 0.3734, 0.1347, 0.4418], ["Sb", 0.1267, 0.8698, 0.4413], ["Sb", 0.3904, 0.603, 0.439], ["Sb", 0.6402, 0.3586, 0.4428], ["Sb", 0.8813, 0.1231, 0.4413], ["Sb", 0.6331, 0.8696, 0.4502], ["Sb", 0.8636, 0.6416, 0.4461], ["In", 0.999, 0.2498, 0.3908], ["In", 0.2517, 0.0007, 0.3936], ["In", 0.9944, 0.7469, 0.3929], ["In", 0.2518, 0.5005, 0.3904], ["In", 0.5027, 0.2535, 0.3922], ["In", 0.7466, 0.9932, 0.3949], ["In", 0.505, 0.753, 0.3953], ["In", 0.754, 0.5044, 0.3947], ["Sb", 0.125, 0.125, 0.3435], ["Sb", 0.375, 0.375, 0.3435], ["Sb", 0.125, 0.625, 0.3435], ["Sb", 0.375, 0.875, 0.3435], ["Sb", 0.625, 0.125, 0.3435], ["Sb", 0.875, 0.375, 0.3435], ["Sb", 0.625, 0.625, 0.3435], ["Sb", 0.875, 0.875, 0.3435], ["In", 0.0, 0.0, 0.2945], ["In", 0.25, 0.25, 0.2945], ["In", 0.0, 0.5, 0.2945], ["In", 0.25, 0.75, 0.2945], ["In", 0.5, 0.0, 0.2945], ["In", 0.75, 0.25, 0.2945], ["In", 0.5, 0.5, 0.2945], ["In", 0.75, 0.75, 0.2945], ["Sb", 0.125, 0.375, 0.2454], ["Sb", 0.375, 0.125, 0.2454], ["Sb", 0.125, 0.875, 0.2454], ["Sb", 0.375, 0.625, 0.2454], ["Sb", 0.625, 0.375, 0.2454], ["Sb", 0.875, 0.125, 0.2454], ["Sb", 0.625, 0.875, 0.2454], ["Sb", 0.875, 0.625, 0.2454], ["In", 0.0, 0.25, 0.1963], ["In", 0.25, 0.0, 0.1963], ["In", 0.0, 0.75, 0.1963], ["In", 0.25, 0.5, 0.1963], ["In", 0.5, 0.25, 0.1963], ["In", 0.75, 0.0, 0.1963], ["In", 0.5, 0.75, 0.1963], ["In", 0.75, 0.5, 0.1963], ["Sb", 0.125, 0.125, 0.1472], ["Sb", 0.375, 0.375, 0.1472], ["Sb", 0.125, 0.625, 0.1472], ["Sb", 0.375, 0.875, 0.1472], ["Sb", 0.625, 0.125, 0.1472], ["Sb", 0.875, 0.375, 0.1472], ["Sb", 0.625, 0.625, 0.1472], ["Sb", 0.875, 0.875, 0.1472], ["In", 0.0033, 0.9998, 0.0991], ["In", 0.2458, 0.2515, 0.0991], ["In", 0.9968, 0.5025, 0.0981], ["In", 0.2484, 0.7515, 0.0973], ["In", 0.4819, 0.0166, 0.0984], ["In", 0.734, 0.2645, 0.0946], ["In", 0.5073, 0.4956, 0.0959], ["In", 0.7455, 0.7516, 0.0986], ["Sb", 0.1071, 0.3643, 0.0492], ["Sb", 0.3827, 0.158, 0.0471], ["Sb", 0.1265, 0.8823, 0.0458], ["Sb", 0.3739, 0.6217, 0.0506], ["Sb", 0.6125, 0.3805, 0.0357], ["Sb", 0.8815, 0.1382, 0.0555], ["Sb", 0.6065, 0.8754, 0.0563], ["Sb", 0.878, 0.6357, 0.0492], ["In", 0.0012, 0.228, 0.9945], ["In", 0.228, 0.0485, 0.0085], ["In", 0.9605, 0.7975, 0.0033], ["In", 0.2524, 0.4782, 0.0095], ["In", 0.4489, 0.3196, 0.9659], ["In", 0.751, 0.9986, 0.0211], ["In", 0.5124, 0.7366, 0.0039], ["In", 0.7501, 0.5278, 0.9968], ["O", 0.6079, 0.7471, 0.6473], ["O", 0.3103, 0.4006, 0.6156], ["O", 0.409, 0.4002, 0.8199], ["O", 0.7887, 0.7481, 0.8247], ["O", 0.1901, 0.0433, 0.7703], ["Ti", 0.3406, 0.3228, 0.5716], ["Ti", 0.3971, 0.3126, 0.7729], ["O", 0.1215, 0.255, 0.784], ["O", 0.2866, 0.3911, 0.7541], ["Ti", 0.9827, 0.0278, 0.7597], ["O", 0.7439, 0.5046, 0.708], ["O", 0.8886, 0.6541, 0.5985], ["O", 0.017, 0.3282, 0.8505], ["O", 0.0486, 0.4443, 0.5351], ["Ti", 0.6621, 0.0536, 0.573], ["Ti", 0.6868, 0.8088, 0.8575], ["O", 0.6337, 0.3814, 0.856], ["O", 0.2994, 0.3623, 0.9707], ["Zr", 0.0114, 0.3771, 0.7921], ["O", 0.2655, 0.3998, 0.5306], ["Zr", 0.9468, 0.4234, 0.9092], ["O", 0.4482, 0.937, 0.9535], ["Ti", 0.8214, 0.0262, 0.6587], ["O", 0.4733, 0.5584, 0.5341], ["Ti", 0.8878, 0.9551, 0.5676], ["O", 0.6254, 0.1949, 0.8493], ["O", 0.3167, 0.013, 0.7062], ["O", 0.7029, 0.5438, 0.6169], ["Ti", 0.8607, 0.1943, 0.9065], ["Zr", 0.4564, 0.4071, 0.6511], ["O", 0.2348, 0.086, 0.8544], ["O", 0.5959, 0.942, 0.5892], ["O", 0.0287, 0.264, 0.5835], ["Zr", 0.2531, 0.913, 0.8641], ["O", 0.8259, 0.3452, 0.8783], ["Ti", 0.263, 0.5101, 0.7249], ["O", 0.8839, 0.5521, 0.8767], ["Ti", 0.0566, 0.8163, 0.8911], ["O", 0.7198, 0.1095, 0.6784], ["Zr", 0.1109, 0.144, 0.572], ["O", 0.6996, 0.1984, 0.776], ["Ti", 0.2285, 0.5169, 0.6358], ["O", 0.9538, 0.273, 0.9371], ["O", 0.5487, 0.865, 0.8675], ["Ti", 0.9934, 0.4021, 0.5857], ["Ti", 0.1498, 0.5765, 0.9203], ["Ti", 0.0643, 0.1527, 0.672], ["O", 0.262, 0.9388, 0.5858], ["Ti", 0.4186, 0.6109, 0.5774], ["O", 0.6181, 0.8046, 0.8013], ["O", 0.0911, 0.1016, 0.9739], ["O", 0.5758, 0.2986, 0.9284], ["O", 0.2137, 0.5795, 0.9651], ["O", 0.2099, 0.8296, 0.7665], ["Ti", 0.1819, 0.5047, 0.5465], ["O", 0.335, 0.1184, 0.6389], ["O", 0.1481, 0.4751, 0.6841], ["O", 0.9079, 0.4889, 0.8035], ["O", 0.3284, 0.1912, 0.7497], ["O", 0.7896, 0.0257, 0.6037], ["Ti", 0.3433, 0.8517, 0.5579], ["O", 0.9984, 0.5746, 0.9382], ["O", 0.3349, 0.9591, 0.811], ["Ti", 0.4561, 0.8479, 0.9101], ["Ti", 0.6034, 0.168, 0.661], ["O", 0.6006, 0.9168, 0.6939], ["O", 0.9395, 0.8748, 0.6044], ["O", 0.2163, 0.6391, 0.8217], ["O", 0.1716, 0.2198, 0.9081], ["O", 0.7858, 0.6534, 0.9428], ["O", 0.6242, 0.5159, 0.9284], ["O", 0.9478, 0.9193, 0.8861], ["Zr", 0.4901, 0.3057, 0.8607], ["O", 0.39, 0.9832, 0.8842], ["Ti", 0.4688, 0.9608, 0.6948], ["O", 0.1014, 0.4276, 0.9214], ["Ti", 0.5488, 0.2447, 0.558], ["Zr", 0.742, 0.2893, 0.8232], ["O", 0.9991, 0.0359, 0.5508], ["O", 0.7475, 0.07, 0.5303], ["O", 0.1219, 0.8486, 0.8402], ["O", 0.3872, 0.3004, 0.6836], ["O", 0.9552, 0.454, 0.638], ["O", 0.0058, 0.1033, 0.8093], ["O", 0.5501, 0.1124, 0.5369], ["O", 0.1332, 0.1379, 0.5098], ["O", 0.266, 0.7618, 0.5346], ["Zr", 0.4813, 0.8727, 0.8045], ["O", 0.5186, 0.3347, 0.7525], ["O", 0.5191, 0.7409, 0.9399], ["O", 0.1503, 0.5907, 0.504], ["O", 0.7683, 0.6021, 0.5307], ["O", 0.7691, 0.2956, 0.7087], ["O", 0.6358, 0.6437, 0.991], ["Ti", 0.056, 0.8363, 0.7864], ["Zr", 0.2684, 0.9773, 0.6428], ["O", 0.9513, 0.4357, 0.7313], ["O", 0.339, 0.5059, 0.6804], ["O", 0.0248, 0.7222, 0.674], ["Ti", 0.3811, 0.0955, 0.8419], ["O", 0.963, 0.7233, 0.8686], ["O", 0.9569, 0.7918, 0.94], ["O", 0.6684, 0.1036, 0.9899], ["O", 0.5138, 0.028, 0.8229], ["O", 0.7855, 0.6972, 0.6724], ["O", 0.0266, 0.2833, 0.6721], ["O", 0.2003, 0.8587, 0.6729], ["O", 0.7392, 0.9802, 0.8429], ["O", 0.4337, 0.9052, 0.7468], ["Zr", 0.2424, 0.3612, 0.9062], ["O", 0.387, 0.7583, 0.8055], ["O", 0.256, 0.2166, 0.5641], ["O", 0.8448, 0.0577, 0.9202], ["O", 0.8228, 0.4409, 0.9486], ["Zr", 0.9039, 0.7562, 0.642], ["O", 0.4445, 0.3115, 0.5268], ["O", 0.278, 0.0703, 0.9478], ["O", 0.1377, 0.7161, 0.9089], ["Ti", 0.6263, 0.0561, 0.8546], ["Ti", 0.1603, 0.731, 0.6826], ["O", 0.1242, 0.4772, 0.5999], ["Ti", 0.0161, 0.4179, 0.6824], ["O", 0.2424, 0.5123, 0.8826], ["Ti", 0.8546, 0.9149, 0.929], ["Ti", 0.4111, 0.0618, 0.9325], ["O", 0.7681, 0.8403, 0.7412], ["O", 0.9475, 0.9236, 0.8033], ["O", 0.2166, 0.6522, 0.6436], ["Ti", 0.3484, 0.1712, 0.6874], ["O", 0.439, 0.7568, 0.5843], ["O", 0.3356, 0.5654, 0.7701], ["O", 0.4212, 0.2122, 0.8155], ["O", 0.2015, 0.1904, 0.6923], ["Zr", 0.1139, 0.2051, 0.8452], ["O", 0.861, 0.0656, 0.7398], ["O", 0.4112, 0.9177, 0.5212], ["Zr", 0.2613, 0.4812, 0.8197], ["O", 0.0054, 0.7115, 0.7864], ["O", 0.4706, 0.3063, 0.6002], ["O", 0.5872, 0.3011, 0.6693], ["O", 0.9433, 0.0832, 0.6593], ["O", 0.8682, 0.4317, 0.5686], ["Ti", 0.1871, 0.1714, 0.7481], ["O", 0.6166, 0.1617, 0.6055], ["O", 0.6516, 0.6906, 0.8789], ["Ti", 0.9057, 0.6561, 0.9155], ["O", 0.1329, 0.0842, 0.6279], ["O", 0.6491, 0.7551, 0.5635], ["O", 0.2269, 0.3289, 0.8472], ["O", 0.1289, 0.4706, 0.7909], ["O", 0.746, 0.2322, 0.933], ["O", 0.8305, 0.1676, 0.8525], ["O", 0.1476, 0.9414, 0.9087], ["Zr", 0.9045, 0.0269, 0.8466], ["Ti", 0.1361, 0.0871, 0.9215], ["Ti", 0.7178, 0.7411, 0.7693], ["O", 0.0232, 0.1115, 0.886], ["Ti", 0.6983, 0.8166, 0.6926], ["O", 0.5574, 0.4868, 0.6881], ["O", 0.851, 0.9109, 0.9858], ["O", 0.8069, 0.6235, 0.7684], ["Ti", 0.8073, 0.2014, 0.7444], ["Ti", 0.277, 0.6937, 0.7816], ["O", 0.4733, 0.5454, 0.6179], ["Zr", 0.6427, 0.3804, 0.7207], ["O", 0.7503, 0.8519, 0.9069], ["Ti", 0.642, 0.65, 0.9326], ["O", 0.4971, 0.1051, 0.688], ["O", 0.6, 0.0541, 0.9096], ["Zr", 0.6582, 0.6001, 0.668], ["O", 0.7215, 0.412, 0.7771], ["O", 0.2818, 0.5721, 0.578], ["Zr", 0.9017, 0.6397, 0.8209], ["O", 0.3354, 0.8038, 0.8918], ["O", 0.6408, 0.7038, 0.7246], ["O", 0.4261, 0.1647, 0.8868], ["O", 0.8468, 0.8708, 0.5298], ["Zr", 0.6992, 0.3857, 0.9127], ["O", 0.21, 0.6534, 0.727], ["O", 0.8112, 0.8882, 0.6664], ["O", 0.4787, 0.1585, 0.9642], ["O", 0.0521, 0.1228, 0.7259], ["Ti", 0.823, 0.489, 0.7537], ["Ti", 0.2837, 0.9468, 0.7566], ["O", 0.6636, 0.2956, 0.5403], ["Ti", 0.6224, 0.1553, 0.9459], ["O", 0.4003, 0.3635, 0.9037], ["Ti", 0.8035, 0.557, 0.5789], ["Ti", 0.5711, 0.806, 0.5995], ["O", 0.8789, 0.2774, 0.7819], ["O", 0.0377, 0.9091, 0.7398], ["O", 0.4161, 0.9132, 0.6496]]}, "structure_after_r2scan": {"lattice_angstrom": [[13.113, 0.0, 0.0], [0.0, 13.113, 0.0], [0.0, 0.0, 33.398]], "sites_fractional": [["In", 0.0491, 0.0303, 0.486], ["In", 0.2624, 0.247, 0.4936], ["In", 0.0225, 0.5176, 0.4776], ["In", 0.2514, 0.7129, 0.4827], ["In", 0.5288, 0.018, 0.4933], ["In", 0.7366, 0.2107, 0.4934], ["In", 0.4892, 0.4505, 0.4916], ["In", 0.7585, 0.758, 0.5103], ["Sb", 0.1364, 0.3649, 0.4393], ["Sb", 0.3887, 0.1259, 0.443], ["Sb", 0.1368, 0.8682, 0.4428], ["Sb", 0.3913, 0.6021, 0.438], ["Sb", 0.6378, 0.363, 0.4418], ["Sb", 0.8875, 0.1236, 0.4432], ["Sb", 0.6368, 0.8673, 0.4481], ["Sb", 0.8689, 0.6396, 0.4456], ["In", 0.0016, 0.2524, 0.3918], ["In", 0.2564, 0.0023, 0.3936], ["In", 0.9984, 0.7501, 0.3933], ["In", 0.2498, 0.4982, 0.3908], ["In", 0.5028, 0.2536, 0.3917], ["In", 0.751, 0.9961, 0.395], ["In", 0.505, 0.7535, 0.3945], ["In", 0.7558, 0.5054, 0.3941], ["Sb", 0.125, 0.125, 0.3435], ["Sb", 0.375, 0.375, 0.3435], ["Sb", 0.125, 0.625, 0.3435], ["Sb", 0.375, 0.875, 0.3435], ["Sb", 0.625, 0.125, 0.3435], ["Sb", 0.875, 0.375, 0.3435], ["Sb", 0.625, 0.625, 0.3435], ["Sb", 0.875, 0.875, 0.3435], ["In", 0.0, 0.0, 0.2945], ["In", 0.25, 0.25, 0.2945], ["In", 0.0, 0.5, 0.2945], ["In", 0.25, 0.75, 0.2945], ["In", 0.5, 0.0, 0.2945], ["In", 0.75, 0.25, 0.2945], ["In", 0.5, 0.5, 0.2945], ["In", 0.75, 0.75, 0.2945], ["Sb", 0.125, 0.375, 0.2454], ["Sb", 0.375, 0.125, 0.2454], ["Sb", 0.125, 0.875, 0.2454], ["Sb", 0.375, 0.625, 0.2454], ["Sb", 0.625, 0.375, 0.2454], ["Sb", 0.875, 0.125, 0.2454], ["Sb", 0.625, 0.875, 0.2454], ["Sb", 0.875, 0.625, 0.2454], ["In", 0.0, 0.25, 0.1963], ["In", 0.25, 0.0, 0.1963], ["In", 0.0, 0.75, 0.1963], ["In", 0.25, 0.5, 0.1963], ["In", 0.5, 0.25, 0.1963], ["In", 0.75, 0.0, 0.1963], ["In", 0.5, 0.75, 0.1963], ["In", 0.75, 0.5, 0.1963], ["Sb", 0.125, 0.125, 0.1472], ["Sb", 0.375, 0.375, 0.1472], ["Sb", 0.125, 0.625, 0.1472], ["Sb", 0.375, 0.875, 0.1472], ["Sb", 0.625, 0.125, 0.1472], ["Sb", 0.875, 0.375, 0.1472], ["Sb", 0.625, 0.625, 0.1472], ["Sb", 0.875, 0.875, 0.1472], ["In", 0.0025, 0.0002, 0.0987], ["In", 0.2473, 0.2501, 0.0989], ["In", 0.9958, 0.5036, 0.0982], ["In", 0.2484, 0.7512, 0.0969], ["In", 0.4822, 0.0165, 0.0983], ["In", 0.7337, 0.265, 0.0945], ["In", 0.506, 0.4968, 0.0957], ["In", 0.7457, 0.7509, 0.0986], ["Sb", 0.107, 0.3642, 0.0495], ["Sb", 0.3859, 0.1595, 0.0464], ["Sb", 0.1263, 0.8816, 0.0452], ["Sb", 0.3744, 0.6221, 0.0491], ["Sb", 0.6098, 0.3792, 0.0355], ["Sb", 0.8769, 0.1361, 0.0542], ["Sb", 0.6066, 0.8756, 0.0558], ["Sb", 0.8757, 0.6329, 0.0486], ["In", 0.0004, 0.2301, 0.9955], ["In", 0.2288, 0.0495, 0.009], ["In", 0.9621, 0.7916, 0.0031], ["In", 0.2549, 0.474, 0.0094], ["In", 0.451, 0.316, 0.9655], ["In", 0.7502, 0.9955, 0.0186], ["In", 0.512, 0.7397, 0.0024], ["In", 0.7462, 0.5267, 0.9956], ["O", 0.6256, 0.751, 0.6482], ["O", 0.3002, 0.4049, 0.6181], ["O", 0.4059, 0.4036, 0.82], ["O", 0.7915, 0.7403, 0.8251], ["O", 0.194, 0.0379, 0.7672], ["Ti", 0.3339, 0.3369, 0.5725], ["Ti", 0.3941, 0.3158, 0.7737], ["O", 0.1239, 0.2509, 0.7828], ["O", 0.2824, 0.3911, 0.7542], ["Ti", 0.9907, 0.022, 0.7594], ["O", 0.7496, 0.4883, 0.7059], ["O", 0.8873, 0.6637, 0.594], ["O", 0.017, 0.3213, 0.8486], ["O", 0.0417, 0.455, 0.535], ["Ti", 0.646, 0.0636, 0.5741], ["Ti", 0.6882, 0.8054, 0.8572], ["O", 0.6365, 0.3951, 0.8562], ["O", 0.2993, 0.3568, 0.9708], ["Zr", 0.0124, 0.37, 0.791], ["O", 0.2577, 0.4076, 0.532], ["Zr", 0.9467, 0.4212, 0.9103], ["O", 0.4522, 0.9385, 0.9511], ["Ti", 0.8332, 0.0149, 0.643], ["O", 0.462, 0.5578, 0.5343], ["Ti", 0.8971, 0.9543, 0.5608], ["O", 0.6246, 0.2144, 0.8507], ["O", 0.3299, 0.0207, 0.7057], ["O", 0.6984, 0.553, 0.616], ["Ti", 0.8614, 0.1866, 0.9091], ["Zr", 0.4547, 0.4195, 0.6505], ["O", 0.2421, 0.088, 0.85], ["O", 0.5906, 0.953, 0.5963], ["O", 0.0272, 0.2715, 0.581], ["Zr", 0.2545, 0.9192, 0.8619], ["O", 0.8257, 0.3464, 0.8774], ["Ti", 0.2577, 0.511, 0.7252], ["O", 0.8912, 0.5488, 0.8762], ["Ti", 0.0604, 0.8143, 0.8902], ["O", 0.73, 0.0844, 0.6637], ["Zr", 0.1139, 0.1524, 0.5709], ["O", 0.7088, 0.1581, 0.7904], ["Ti", 0.2255, 0.525, 0.6358], ["O", 0.9539, 0.2709, 0.9376], ["O", 0.5463, 0.8539, 0.8655], ["Ti", 0.9879, 0.4087, 0.5854], ["Ti", 0.1496, 0.5738, 0.9211], ["Ti", 0.0677, 0.149, 0.6704], ["O", 0.2821, 0.9311, 0.5864], ["Ti", 0.409, 0.6236, 0.5748], ["O", 0.6271, 0.8092, 0.7998], ["O", 0.0903, 0.1037, 0.9751], ["O", 0.5739, 0.2991, 0.9254], ["O", 0.2161, 0.576, 0.9652], ["O", 0.2174, 0.8288, 0.7662], ["Ti", 0.1744, 0.5125, 0.5479], ["O", 0.3432, 0.1215, 0.6382], ["O", 0.1435, 0.48, 0.684], ["O", 0.9045, 0.4791, 0.8034], ["O", 0.3306, 0.1937, 0.7494], ["O", 0.7937, 0.0341, 0.5879], ["Ti", 0.3718, 0.8536, 0.5584], ["O", 0.999, 0.5719, 0.9395], ["O", 0.3429, 0.9594, 0.8091], ["Ti", 0.4552, 0.8468, 0.9081], ["Ti", 0.6249, 0.1807, 0.6652], ["O", 0.6101, 0.9181, 0.6987], ["O", 0.9333, 0.8918, 0.6051], ["O", 0.2197, 0.6398, 0.8219], ["O", 0.1733, 0.2151, 0.9076], ["O", 0.7888, 0.651, 0.9413], ["O", 0.6281, 0.5152, 0.9327], ["O", 0.9486, 0.9158, 0.8861], ["Zr", 0.4922, 0.3125, 0.8613], ["O", 0.3953, 0.9842, 0.8819], ["Ti", 0.4803, 0.9704, 0.6955], ["O", 0.1013, 0.4241, 0.9221], ["Ti", 0.538, 0.251, 0.5591], ["Zr", 0.7455, 0.2946, 0.8259], ["O", 0.0041, 0.0426, 0.5476], ["O", 0.6861, 0.0658, 0.5191], ["O", 0.1281, 0.8435, 0.8398], ["O", 0.3892, 0.306, 0.6824], ["O", 0.9488, 0.4492, 0.6395], ["O", 0.0097, 0.1004, 0.8087], ["O", 0.5173, 0.1155, 0.5471], ["O", 0.1542, 0.1333, 0.5105], ["O", 0.3088, 0.7435, 0.5388], ["Zr", 0.4882, 0.8726, 0.8042], ["O", 0.5144, 0.3399, 0.752], ["O", 0.5186, 0.7409, 0.9387], ["O", 0.1496, 0.6007, 0.5048], ["O", 0.7466, 0.6081, 0.5306], ["O", 0.7107, 0.2406, 0.7109], ["O", 0.6404, 0.6524, 0.9907], ["Ti", 0.0617, 0.8298, 0.7859], ["Zr", 0.2808, 0.9795, 0.6428], ["O", 0.9485, 0.4248, 0.731], ["O", 0.3345, 0.5099, 0.6814], ["O", 0.0313, 0.7334, 0.6701], ["Ti", 0.3907, 0.0973, 0.8405], ["O", 0.9662, 0.7208, 0.8676], ["O", 0.9595, 0.7895, 0.9397], ["O", 0.6671, 0.0883, 0.9826], ["O", 0.5271, 0.0308, 0.8218], ["O", 0.8006, 0.6912, 0.6745], ["O", 0.033, 0.2808, 0.6709], ["O", 0.2119, 0.8658, 0.6763], ["O", 0.7519, 0.9756, 0.8397], ["O", 0.4413, 0.9088, 0.746], ["Zr", 0.2415, 0.3587, 0.9064], ["O", 0.3965, 0.7563, 0.803], ["O", 0.2573, 0.2252, 0.5649], ["O", 0.851, 0.0541, 0.9252], ["O", 0.8237, 0.4391, 0.9484], ["Zr", 0.9049, 0.7582, 0.6402], ["O", 0.4329, 0.3142, 0.5244], ["O", 0.276, 0.0666, 0.9477], ["O", 0.1371, 0.713, 0.9098], ["Ti", 0.6488, 0.0728, 0.8438], ["Ti", 0.1644, 0.739, 0.6844], ["O", 0.1151, 0.4862, 0.6008], ["Ti", 0.0162, 0.4143, 0.6821], ["O", 0.2396, 0.51, 0.8828], ["Ti", 0.856, 0.91, 0.9293], ["Ti", 0.4078, 0.0614, 0.9308], ["O", 0.7823, 0.8351, 0.7413], ["O", 0.9589, 0.9189, 0.804], ["O", 0.2215, 0.661, 0.6457], ["Ti", 0.3553, 0.1761, 0.6868], ["O", 0.4683, 0.7617, 0.5834], ["O", 0.335, 0.563, 0.7702], ["O", 0.4293, 0.2159, 0.815], ["O", 0.2064, 0.1858, 0.6912], ["Zr", 0.1169, 0.2009, 0.8447], ["O", 0.8629, 0.056, 0.7443], ["O", 0.4313, 0.915, 0.5186], ["Zr", 0.2583, 0.4814, 0.8201], ["O", 0.0071, 0.7063, 0.7855], ["O", 0.4682, 0.3298, 0.5978], ["O", 0.5867, 0.3179, 0.664], ["O", 0.9459, 0.0822, 0.6561], ["O", 0.8625, 0.4424, 0.5687], ["Ti", 0.1906, 0.1676, 0.7467], ["O", 0.6179, 0.1746, 0.6074], ["O", 0.6534, 0.6867, 0.8786], ["Ti", 0.91, 0.6546, 0.9151], ["O", 0.1389, 0.087, 0.6255], ["O", 0.6909, 0.7917, 0.5662], ["O", 0.2262, 0.3276, 0.8472], ["O", 0.1242, 0.4692, 0.7914], ["O", 0.7463, 0.2337, 0.9335], ["O", 0.8283, 0.1621, 0.8556], ["O", 0.1482, 0.9432, 0.9068], ["Zr", 0.9084, 0.0227, 0.846], ["Ti", 0.1324, 0.0863, 0.9229], ["Ti", 0.7254, 0.7392, 0.7695], ["O", 0.0235, 0.1093, 0.8856], ["Ti", 0.7055, 0.82, 0.6939], ["O", 0.5563, 0.4989, 0.6882], ["O", 0.8503, 0.9014, 0.986], ["O", 0.8066, 0.6143, 0.7685], ["Ti", 0.7958, 0.1777, 0.7508], ["Ti", 0.2832, 0.6926, 0.7817], ["O", 0.4555, 0.5548, 0.6163], ["Zr", 0.632, 0.3809, 0.7184], ["O", 0.7504, 0.8499, 0.9062], ["Ti", 0.6445, 0.6512, 0.9327], ["O", 0.5127, 0.1162, 0.6882], ["O", 0.6213, 0.0596, 0.8993], ["Zr", 0.6704, 0.6017, 0.6702], ["O", 0.7192, 0.396, 0.7739], ["O", 0.2721, 0.5766, 0.5797], ["Zr", 0.9044, 0.6334, 0.8206], ["O", 0.3323, 0.8077, 0.8899], ["O", 0.6484, 0.703, 0.7249], ["O", 0.4262, 0.1665, 0.886], ["O", 0.8712, 0.8691, 0.5211], ["Zr", 0.699, 0.3861, 0.9128], ["O", 0.2092, 0.6546, 0.728], ["O", 0.8096, 0.8838, 0.6623], ["O", 0.4826, 0.1541, 0.9608], ["O", 0.0539, 0.1181, 0.7243], ["Ti", 0.8225, 0.4799, 0.7542], ["Ti", 0.293, 0.9445, 0.7549], ["O", 0.6542, 0.2877, 0.5376], ["Ti", 0.6248, 0.1503, 0.9401], ["O", 0.3984, 0.3657, 0.9039], ["Ti", 0.7962, 0.5668, 0.5771], ["Ti", 0.5951, 0.8135, 0.6006], ["O", 0.8703, 0.2703, 0.7796], ["O", 0.0427, 0.9017, 0.7391], ["O", 0.4263, 0.9184, 0.6517]]}, "definitions": "The barrier for holes is the channel's valence edge less the insulator's, and that for electrons is the insulator's conduction edge less the channel's. By our own rule, the glass's valence edge passes over one filled level for every 20 anions, which in oxides usually puts it 0.2 to 0.7 eV under the highest, and with nitrogen can put it further. Its conduction edge passes over up to as many empty levels that are spread over fewer than ten atoms.", "notes_on_the_results": {"caveats": ["The channel has next to no gap in this calculation, and any that the real one has would lower the barrier for electrons."]}, "run_times": ["r²SCAN and HSE06 on the channel's crystal in our DFT code (8 atoms): 59 s on 16 vCPUs (AMD EPYC).", "melt, quench and vibrations of the glass with PET-MAD, 6 runs (102 atoms): 931 to 2,815 s each on 4 vCPUs (AMD EPYC, Intel Xeon).", "r²SCAN relaxation of the glass in our DFT code, 6 runs (102 atoms): 165 to 732 s each on 16 vCPUs (AMD EPYC, Intel Xeon).", "levels of the glass in our DFT code, once with HSE06 and twice with dielectric-dependent PBE0, 6 runs (102 atoms): 257 to 531 s each on 16 vCPUs (AMD EPYC, Intel Xeon).", "melt and quench of the insulator on the channel with PET-MAD, 10 runs (280 atoms): 704 to 1,795 s each on 16 vCPUs (AMD EPYC, Intel Xeon).", "r²SCAN relaxation of the stack in our DFT code, 10 runs (280 atoms): 520 to 1,138 s each on 16 vCPUs (AMD EPYC, Intel Xeon)."]}